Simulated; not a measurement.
{"formula": "GeSi", "space_group": "P6_3mc", "property": "band gap", "method": {"name": "HSE06, without phonons or spin–orbit coupling, but for the values that name the coupling", "program": "dft"}, "notes": ["In our tests on 16 gaps under 4 eV, HSE06 with the coupling was 0.2 eV narrower than measured on average, and it can be 1 eV narrower in an ionic crystal."], "caution": "The crystal's structure or ground state is in some doubt; see the notes after the results.", "values": {"band_gap_eV": 0.97, "gap_type": "indirect", "valence_top_at": "Γ", "conduction_bottom_at": "M", "least_direct_gap_eV": 1.1, "least_direct_gap_at": "Γ", "band_gap_with_spin_orbit_eV": 0.91}, "measured": ["Measured on Si0.5Ge0.5 (alloy, amorphous): optical gap 1.43 eV (film, hydrogenated a-Si,Ge:H, about 50 at.% Ge, magnetron sputtered, Tauc plot).", "Measured on Si0.5Ge0.5 (alloy, amorphous): optical gap 1.45 eV (film, hydrogenated a-Si,Ge:H, about 50 at.% Ge, glow discharge, Tauc plot)."], "structure": {"cell": {"a": 3.905, "c": 6.454}, "sites": [["Ge", "2b", "1/3", "2/3", 0], ["Si", "2b", "1/3", "2/3", 0.374]], "relaxed_in": "r²SCAN", "starting_structure": "a calculated one from the Materials Project"}, "ground_state": {"method": "r²SCAN", "program": "dft", "energy_above_hull_meV_per_atom": 28, "band_gap_eV": 0.66, "magnetic_order": "none"}, "notes_on_the_results": {"notes": ["The gap with spin–orbit coupling is HSE06's, less the 0.06 eV that the coupling takes from the gap in r²SCAN on this structure.", "The remaining notes are on the crystal's structure and ground state.", "Another structure of this formula, one from the Materials Project in space group P2_1, lies 19 meV per atom below the crystal."], "on_the_method": {"known_error": "In our tests on 27 semiconductors to which it gave under 1 eV, HSE06 missed the measured gap by 0.2 eV on average."}}, "run_times": {"this_property": ["HSE06 single point with band energies (4 atoms, 245 k-points, bands at 3 k-points): 13 s on 16 vCPUs (AMD EPYC).", "r²SCAN+SOC single point with band energies (4 atoms, 245 k-points, with a search for the band edges over many further k-points): 6 s on 16 vCPUs (AMD EPYC).", "Together these used 5.1 vCPU-minutes.", "Of these, the runs added for a study of the band edges with spin–orbit coupling (methods run: r²SCAN+SOC) used 96 vCPU-seconds.", "A calculation may also rest on runs that weren't added for it."]}}